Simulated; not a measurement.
{"formula": "Sc8Zn2In", "space_group": "C2/m", "property": "plasma frequency and Fermi velocity", "method": {"name": "r²SCAN", "program": "The DFT code and BoltzTraP2 26.3.1", "known_error": "In our tests on 28 metals, its plasma frequencies missed the measured ones by 13% in the median and were mostly too high, most of all in the magnets Fe and FeSn, at 1.7 and 2.6 times the measured."}, "notes": ["BoltzTraP2 interpolated the bands from 684 irreducible k-points. The sums over the Fermi surface are at 300 K, without spin–orbit coupling. The plasma frequency is Drude's, unscreened. All electrons are taken to have one mean free path λ, which isn't calculated. Correlations that make electrons heavier are left out.", "These are the figures of the magnetic order that is given, and can change much with that order."], "caution": "The crystal's structure or ground state is in some doubt; see the notes after the results.", "values": {"plasma_frequency_eV": 1.81, "rms_fermi_velocity_1e5_m_per_s": 1.88, "resistivity_times_mean_free_path_1e-16_ohm_m2": 30.7, "lowest_plasma_frequency_eV": 1.39, "highest_plasma_frequency_eV": 2.0, "resistivity_times_mean_free_path_along_best_axis_1e-16_ohm_m2": 24.4, "resistivity_times_mean_free_path_along_worst_axis_1e-16_ohm_m2": 47.8, "spin_polarisation_of_current_percent": -2}, "structure": {"cell": {"a": 15.137, "b": 4.744, "c": 7.597, "beta": 117.36}, "sites": [["Sc", "4i", 0.1059, 0, 0.4655], ["Sc", "4i", 0.1875, 0, 0.9601], ["Sc", "4i", 0.3429, 0, 0.781], ["Sc", "4i", 0.4422, 0, 0.2707], ["Zn", "4i", 0.2885, 0, 0.3714], ["In", "2a", 0, 0, 0]], "relaxed_in": "r²SCAN", "starting_structure": "a calculated one from the Alexandria database"}, "ground_state": {"method": "r²SCAN", "program": "dft", "energy_above_hull_meV_per_atom": 49, "magnetic_order": "ferromagnetic", "kind_of_order_is_decided_in_this_method": false}, "notes_on_the_results": {"notes": ["The plasma frequency is 2.00 eV at 2° from c, 1.96 along b and 1.39 at 2° from the normal to the bc plane, with a root mean square of 1.81.", "The resistivity times λ is 24.4 × 10⁻¹⁶ Ω m² at 4° from c, 27.9 along b and 47.8 at 4° from the normal to the bc plane, with a harmonic mean of 30.7.", "The mean plasma frequency is 1.26 eV for the majority spin and 1.29 eV for the minority spin, which add in squares. In these sums the two spins have 0.39 and 0.39 states per eV and atom, with root-mean-square velocities of 1.86 and 1.90 × 10⁵ m/s. With one relaxation time, the current's spin polarisation is 2%, in favour of the minority spin.", "The remaining notes are on the crystal's structure and ground state.", "The magnetic order is undecided, since the lowest states are too close to rank with confidence. DFT often gives a metal weak moments that the real one lacks, so this one's may not be real."]}, "run_times": {"this_property": ["r²SCAN single point with band energies, 5 runs (11 atoms, 384 k-points, spin-polarised): from 62 s (bands at 95 k-points) to 91 s (bands at 320 k-points) on 16 vCPUs (AMD EPYC), summing to 6.3 min.", "BoltzTraP2, band interpolation and Boltzmann transport, 3 runs (11 atoms, 15 bands): from 3 s (95 irreducible k-points) to 5 s (684 irreducible k-points) on 4 vCPUs (AMD EPYC), summing to 11 s.", "Together these used 1.7 vCPU-hours."]}}